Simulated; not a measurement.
{"formula": "BaSrSn4", "space_group": "F-43m", "property": "Bader charges", "method": {"name": "r²SCAN, with Bader's analysis of the density", "program": "our DFT code", "known_error": "In our tests on over 100 crystals, our DFT code's and VASP's mean charges of an element differed by 0.01 e in the median, and by about 0.3 e at most, in perchlorates, where our DFT code's match a calculation with all the electrons."}, "notes": ["A Bader charge is not an oxidation state: in a salt it's usually smaller, and in an alloy it also counts how the atoms share the space.", "Our own script averages the atoms' charges, and gives any maximum of the density on a bond between two like atoms of a non-metal or metalloid to those atoms.", "Electrons between the atoms, as in an electride, count as an atom's unless the density has a maximum there.", "The values leave out spin–orbit coupling."], "caution": "The crystal's structure or ground state is in some doubt; see the notes after the results.", "structure": {"cell": {"a": 9.141}, "sites": [["Ba", "4a", 0, 0, 0], ["Sr", "4c", 0.25, 0.25, 0.25], ["Sn", "16e", 0.6306, 0.6306, 0.6306]], "relaxed_in": "r²SCAN", "starting_structure": "a calculated one from the Alexandria database"}, "values": {"mean_charges_e": {"Ba": 1.14, "Sr": 1.36, "Sn": -0.62}, "mean_basin_volumes_Å3": {"Ba": 29.7, "Sr": 22.9, "Sn": 34.6}}, "ground_state": {"method": "r²SCAN", "program": "our DFT code", "energy_above_hull_meV_per_atom": 134, "magnetic_order": "none"}, "notes_on_the_results": {"notes": ["The remaining notes are on the crystal's structure and ground state.", "Another structure of this formula, one built by analogy with a form of BaSrSb₄, in space group P2/m, lies 129 meV per atom below the crystal."]}, "run_times": {"this_property": ["Our DFT code, r²SCAN single point with Bader charges (6 atoms, 8×8×8 k-mesh): 12 s on 4 vCPUs (AMD EPYC)."]}}